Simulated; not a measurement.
{"material": "amorphous SiO₂/largely crystalline HfO₂ with an oxide layer of 75% Pr and 25% Sc", "family": "dipole layers between amorphous silica and largely crystalline hafnia", "design": {"dopant": "Pr", "codopant": "Sc", "share": 25}, "added_cations_1e14_per_cm2": {"Pr": 5.44, "Sc": 1.81}, "method": "Learned potentials made this structure. NEP89 quenched the two films, and PET-MAD relaxed them, and then, with every mass set to 25 u, melted the middle of the stack at 5000 K, held it at 3200 K for 4.5 ps, cooled it to 1400 K in 9 ps and then to 100 K, and relaxed it. r²SCAN in our DFT code at 500 eV (PAW, Γ point, dipole correction) then relaxed it for up to 12 steps, towards 0.12 eV/Å. Atoms tagged 0 stayed where the potentials put them, and those tagged 2 moved as one body. The undoped stacks' and crystalline oxides' values were calculated beforehand in our DFT code, with the same PAW files. A threshold shift is the vacuum step of a blank, which is the same stack with a layer of HfO₂, less this stack's. The learned potential is poor for open 4f shells, so it melted La in place of Pr, and only the DFT relaxation tells the two apart. There Pr is trivalent, with its 4f electrons held in the core, so their levels are left out of the gap.", "check_against_measurements": "This method missed its check: for six elements, differences between mean shifts were 0.32 V off, where 0.25 was allowed and predicting no change gives 0.44. That supports a large change's direction, and not its size. The other quantities are unchecked. No measured shift was compared for Pr. Measured with Sc alone, in other stacks: −0.05 V for a whole film of its oxide, with fixed charge taken out (Adachi et al., ECS Transactions 11(4), 157, 2007).", "limits": "There is no silicon channel, gate metal or fixed charge, and the layer was put at the interface by hand. The potentials have no explicit long-range electrostatics. PET-MAD's energies favour large dipoles more than r²SCAN's do, so it probably exaggerates differences between layers. The slab's free faces can set its gap. The melt's height is fixed by an assumed volume for each oxide, which the added thickness mostly repeats.", "note": "This is one small glass. Its step scatters from glass to glass by 0.6 to 1.2 V, depending on the layer, so only the mean of many is a prediction. A state's shares are as our DFT code divides it among the atoms, and another division would give other shares.", "caution": "Some of these results are doubtful; see the notes after them.", "zero_of_the_shifts": "The blank only adds HfO₂ to HfO₂, which should shift nothing, yet its vacuum step lies 0.26 ± 0.05 V from that of the stack with no layer, for an unknown cause. So the zero of these shifts is unsure by about that much, and those from the blank were mostly more negative than the measured ones.", "threshold_shift_of_all_cells_V": {"mean": -0.651, "standard_error": 0.072, "cells": 128, "mean_from_the_stack_with_no_layer": -0.387}, "r2SCAN": {"vacuum_step_hafnia_less_silica_eV": -0.519, "slab_gap_eV": 4.142, "highest_filled_state_shares": {"O": 0.95, "Si": 0.0, "Hf": 0.03, "Pr": 0.01, "Sc": 0.01}, "lowest_empty_state_shares": {"O": 0.29, "Si": 0.02, "Hf": 0.03, "Pr": 0.3, "Sc": 0.36}, "threshold_shift_V": -0.497, "largest_force_left_eV_per_angstrom": 0.061, "dopants": {"Pr": {"effective_coordination_number": 6.07, "oxygen_bond_angstrom": 2.444, "share_of_its_oxygens_on_Si": 0.44, "share_of_its_oxygens_on_Hf": 0.68}, "Sc": {"effective_coordination_number": 3.69, "oxygen_bond_angstrom": 1.995, "share_of_its_oxygens_on_Si": 0.43, "share_of_its_oxygens_on_Hf": 0.43}}, "Si_O_Si_bridges": 40, "oxygens_on_one_Si": 16, "O_O_bonds": 0}, "structure_from_the_learned_potentials": {"cell_angstrom": [10.5, 10.5, 29.0], "elements": "O Si O O O Si Si Si Si O O Si O O O O Si O O O O O O Si O Si O O O O O Si O O O O Si O O Si O O Si O Si Si O O O Si Si Si Si O Si Si O Si O O O Si Si O O O O O O O O O O Hf O O O Hf Hf Hf O O O Hf O O O O Hf Hf Hf Hf O Hf Hf O O O O O Hf Hf O O O Hf Hf Hf O O O O O O O Hf O O O O O O O Hf O O Hf Hf Hf O O Hf O O O O Hf O O O O O O Hf O O O Pr Sc O Pr Pr O Sc O Pr O O O Pr O O Pr O", "tags": "10011101111111000001100011010111011110101011100001010001110100000111000122221112212121111111212211222121222122221112111221121212211122112211221211111111111111111111", "positions_angstrom": [[5.845, 0.798, 11.048], [4.524, 10.298, 5.698], [1.972, 4.996, 6.244], [3.302, 0.128, 9.603], [2.475, 2.679, 9.9], [8.139, 0.302, 15.89], [3.104, 3.962, 6.814], [1.038, 5.254, 11.918], [5.798, 9.657, 11.021], [1.008, 8.507, 10.129], [1.789, 5.187, 10.466], [0.886, 9.582, 11.323], [1.378, 7.935, 15.317], [7.252, 2.806, 10.169], [4.598, 0.019, 7.336], [3.506, 0.895, 5.034], [0.924, 6.164, 6.709], [7.426, 4.479, 6.091], [9.435, 8.549, 8.408], [3.151, 1.288, 12.076], [8.293, 6.757, 16.33], [1.912, 10.171, 6.639], [0.801, 6.593, 8.278], [9.848, 1.529, 6.042], [4.215, 4.323, 10.948], [3.201, 3.184, 16.517], [3.828, 8.836, 5.474], [7.118, 8.975, 18.091], [4.62, 3.964, 6.147], [8.552, 1.115, 14.551], [8.242, 6.43, 12.7], [10.471, 7.597, 9.243], [3.237, 8.404, 7.992], [3.877, 6.533, 13.597], [4.465, 2.23, 16.11], [0.16, 9.153, 18.175], [2.471, 0.372, 13.347], [7.57, 10.186, 7.291], [8.305, 1.218, 11.91], [2.565, 8.672, 6.518], [9.857, 9.536, 11.94], [9.697, 3.078, 6.448], [6.873, 1.973, 11.51], [5.389, 9.146, 9.519], [8.796, 5.825, 11.32], [2.15, 1.126, 5.917], [9.974, 0.565, 7.355], [9.91, 5.659, 6.325], [6.497, 2.114, 6.678], [3.013, 4.246, 9.876], [7.138, 0.727, 6.107], [8.587, 10.271, 11.211], [8.919, 4.444, 6.797], [8.658, 4.427, 8.415], [4.135, 9.626, 8.62], [7.33, 4.189, 9.348], [4.866, 9.01, 12.11], [2.548, 1.214, 10.518], [6.092, 4.233, 8.293], [7.361, 9.233, 11.322], [2.488, 2.455, 6.813], [8.942, 10.105, 8.173], [6.124, 3.7, 6.75], [1.508, 7.546, 6.035], [8.492, 1.073, 5.262], [7.446, 5.3, 10.546], [8.818, 0.175, 9.669], [9.562, 6.832, 10.326], [3.309, 4.565, 8.279], [6.03, 0.002, 5.162], [0.724, 1.404, 5.185], [6.351, 2.787, 12.786], [3.588, 2.681, 22.148], [5.338, 3.798, 22.429], [0.091, 5.208, 21.947], [5.332, 5.168, 23.898], [3.161, 6.533, 16.447], [6.885, 10.169, 19.676], [3.744, 5.176, 19.617], [7.091, 1.214, 23.538], [7.089, 10.458, 21.956], [7.318, 1.559, 19.613], [1.837, 10.418, 23.91], [4.574, 0.084, 16.571], [7.086, 7.932, 22.139], [5.369, 4.096, 20.325], [1.833, 9.121, 20.349], [0.099, 6.729, 17.545], [8.884, 8.148, 17.816], [3.544, 10.135, 19.686], [9.496, 5.132, 16.591], [1.912, 7.82, 17.364], [3.576, 5.208, 21.947], [8.596, 2.632, 18.68], [8.842, 3.796, 22.432], [8.835, 5.171, 23.899], [10.29, 1.642, 19.22], [1.935, 2.232, 16.86], [8.844, 10.419, 23.908], [5.339, 10.419, 23.912], [5.336, 9.049, 22.439], [1.472, 2.737, 18.743], [3.585, 10.457, 21.955], [5.252, 9.205, 20.378], [0.091, 2.681, 22.149], [3.582, 6.46, 23.532], [1.839, 3.799, 22.435], [0.244, 10.282, 19.819], [0.09, 10.459, 21.951], [0.084, 7.933, 22.142], [5.342, 2.361, 23.958], [1.831, 7.612, 23.962], [8.698, 4.022, 20.28], [7.543, 4.246, 17.844], [2.195, 1.123, 19.672], [3.59, 1.212, 23.538], [5.057, 0.426, 18.491], [1.714, 4.174, 12.923], [8.43, 6.668, 19.243], [1.841, 2.361, 23.966], [5.336, 7.609, 23.96], [2.996, 9.513, 17.802], [5.391, 6.15, 18.827], [7.083, 6.462, 23.528], [0.208, 5.554, 15.082], [7.081, 5.207, 21.943], [7.049, 5.214, 19.71], [8.836, 9.049, 22.435], [0.09, 1.21, 23.539], [10.384, 4.011, 18.085], [6.286, 7.683, 14.256], [2.192, 6.09, 14.691], [7.092, 2.682, 22.145], [8.832, 7.611, 23.959], [8.86, 3.755, 15.286], [1.906, 4.089, 20.221], [1.834, 9.049, 22.436], [3.584, 7.932, 22.148], [4.736, 8.725, 15.985], [3.605, 10.474, 14.418], [1.835, 5.169, 23.909], [8.84, 2.362, 23.965], [8.867, 9.456, 20.182], [0.084, 6.463, 23.532], [8.864, 9.354, 15.981], [2.951, 4.174, 15.267], [3.347, 3.907, 18.017], [10.071, 2.652, 13.66], [6.175, 6.186, 13.179], [5.88, 4.882, 14.605], [5.706, 6.77, 16.52], [0.202, 5.917, 19.781], [2.41, 6.643, 19.078], [4.435, 8.508, 13.96], [0.985, 6.642, 12.748], [4.012, 3.553, 13.099], [8.446, 1.389, 17.079], [1.925, 9.491, 12.574], [6.47, 0.369, 15.86], [9.737, 7.724, 14.294], [9.947, 4.688, 11.7], [1.048, 0.598, 10.731], [6.798, 2.868, 15.428], [1.274, 1.242, 13.916]]}, "structure_after_r2SCAN": {"cell_angstrom": [10.5, 10.5, 29.0], "elements": "O Si O O O Si Si Si Si O O Si O O O O Si O O O O O O Si O Si O O O O O Si O O O O Si O O Si O O Si O Si Si O O O Si Si Si Si O Si Si O Si O O O Si Si O O O O O O O O O O Hf O O O Hf Hf Hf O O O Hf O O O O Hf Hf Hf Hf O Hf Hf O O O O O Hf Hf O O O Hf Hf Hf O O O O O O O Hf O O O O O O O Hf O O Hf Hf Hf O O Hf O O O O Hf O O O O O O Hf O O O Pr Sc O Pr Pr O Sc O Pr O O O Pr O O Pr O", "tags": "10011101111111000001100011010111011110101011100001010001110100000111000122221112212121111111212211222121222122221112111221121212211122112211221211111111111111111111", "positions_angstrom": [[5.828, 0.77, 10.961], [4.524, 10.298, 5.698], [1.972, 4.996, 6.244], [3.295, 0.101, 9.6], [2.532, 2.644, 9.889], [8.049, 0.065, 15.605], [3.104, 3.962, 6.814], [0.971, 5.128, 11.79], [5.771, 9.628, 10.975], [0.985, 8.493, 10.094], [1.759, 5.118, 10.37], [0.854, 9.564, 11.278], [1.358, 7.732, 15.13], [7.252, 2.77, 10.092], [4.598, 0.019, 7.336], [3.506, 0.895, 5.034], [0.924, 6.164, 6.709], [7.426, 4.479, 6.091], [9.435, 8.549, 8.408], [3.148, 1.231, 12.071], [8.191, 6.539, 16.079], [1.912, 10.171, 6.639], [0.801, 6.593, 8.278], [9.848, 1.529, 6.042], [4.242, 4.337, 10.919], [3.141, 2.902, 16.277], [3.828, 8.836, 5.474], [6.959, 8.639, 17.785], [4.62, 3.964, 6.147], [8.477, 0.89, 14.291], [8.234, 6.306, 12.652], [10.45, 7.581, 9.23], [3.237, 8.404, 7.992], [3.776, 6.249, 13.379], [4.438, 2.052, 15.786], [0.098, 8.947, 17.843], [2.422, 0.277, 13.294], [7.57, 10.186, 7.291], [8.291, 1.23, 11.818], [2.565, 8.672, 6.518], [9.83, 9.516, 11.905], [9.697, 3.078, 6.448], [6.841, 1.944, 11.42], [5.414, 9.124, 9.46], [8.777, 5.761, 11.254], [2.15, 1.126, 5.917], [9.974, 0.565, 7.355], [9.91, 5.659, 6.325], [6.497, 2.114, 6.678], [3.04, 4.224, 9.865], [7.138, 0.727, 6.107], [8.554, 10.245, 11.193], [8.919, 4.444, 6.797], [8.658, 4.427, 8.415], [4.135, 9.626, 8.62], [7.324, 4.172, 9.325], [4.763, 9.007, 11.998], [2.55, 1.186, 10.516], [6.092, 4.233, 8.293], [7.327, 9.217, 11.32], [2.488, 2.455, 6.813], [8.942, 10.105, 8.173], [6.124, 3.7, 6.75], [1.508, 7.546, 6.035], [8.492, 1.073, 5.262], [7.387, 5.277, 10.52], [8.804, 0.161, 9.66], [9.517, 6.8, 10.281], [3.309, 4.565, 8.279], [6.03, 0.002, 5.162], [0.724, 1.404, 5.185], [6.305, 2.757, 12.686], [3.475, 2.328, 21.83], [5.225, 3.445, 22.111], [-0.022, 4.855, 21.629], [5.218, 4.816, 23.58], [3.111, 6.306, 16.247], [6.749, 9.856, 19.362], [3.639, 4.87, 19.347], [6.978, 0.862, 23.22], [6.976, 10.105, 21.638], [7.258, 1.232, 19.33], [1.724, 10.066, 23.592], [4.491, -0.157, 16.307], [6.972, 7.579, 21.821], [5.265, 3.761, 20.017], [1.734, 8.794, 20.026], [-0.023, 6.516, 17.306], [8.801, 7.917, 17.635], [3.453, 9.849, 19.414], [9.366, 4.901, 16.347], [1.82, 7.57, 17.174], [3.463, 4.856, 21.629], [8.505, 2.328, 18.404], [8.728, 3.444, 22.114], [8.722, 4.819, 23.581], [10.192, 1.35, 18.908], [1.964, 1.838, 16.619], [8.73, 10.066, 23.59], [5.225, 10.067, 23.594], [5.222, 8.697, 22.121], [1.384, 2.406, 18.448], [3.472, 10.104, 21.637], [5.138, 8.855, 20.065], [-0.023, 2.329, 21.831], [3.468, 6.107, 23.214], [1.726, 3.446, 22.117], [0.169, 9.998, 19.516], [-0.023, 10.106, 21.633], [-0.029, 7.58, 21.824], [5.229, 2.009, 23.64], [1.718, 7.259, 23.644], [8.607, 3.711, 19.976], [7.451, 3.943, 17.525], [2.057, 0.804, 19.419], [3.476, 0.86, 23.22], [4.961, 0.193, 18.269], [1.615, 4.018, 12.772], [8.332, 6.333, 18.957], [1.728, 2.009, 23.648], [5.223, 7.256, 23.642], [2.945, 9.238, 17.537], [5.289, 5.837, 18.559], [6.97, 6.109, 23.21], [0.118, 5.376, 14.89], [6.968, 4.855, 21.625], [6.933, 4.897, 19.412], [8.723, 8.697, 22.117], [-0.023, 0.858, 23.221], [10.329, 3.73, 17.774], [6.138, 7.468, 13.968], [2.097, 5.88, 14.527], [6.979, 2.33, 21.827], [8.718, 7.259, 23.641], [8.8, 3.58, 14.982], [1.799, 3.742, 19.929], [1.721, 8.697, 22.118], [3.471, 7.58, 21.83], [4.676, 8.503, 15.735], [3.532, 10.293, 14.335], [1.722, 4.817, 23.591], [8.726, 2.01, 23.647], [8.767, 9.102, 19.786], [-0.029, 6.111, 23.214], [8.77, 9.129, 15.763], [2.788, 3.94, 15.097], [3.257, 3.608, 17.764], [9.994, 2.481, 13.397], [6.121, 5.916, 12.996], [5.778, 4.706, 14.516], [5.674, 6.56, 16.284], [0.094, 5.499, 19.456], [2.277, 6.311, 18.843], [4.291, 8.266, 13.756], [0.895, 6.517, 12.6], [3.958, 3.472, 13.055], [8.348, 1.163, 16.783], [1.908, 9.411, 12.491], [6.386, 0.14, 15.59], [9.673, 7.526, 14.19], [9.886, 4.561, 11.528], [1.034, 0.592, 10.71], [6.758, 2.63, 15.234], [1.211, 1.125, 13.837]]}, "notes_on_the_results": {"known_limit": "Where our DFT code holds a lanthanide's 4f shell in the core, it uses pslibrary's PAW files with an added f projector. That projector was set by agreement with VASP, so a repeat in VASP isn't wholly independent. "}, "run_times": ["melt and quench of 2 cells with the learned potential PET-MAD, 64 runs (164 atoms): 2,229 to 6,141 s each on 4 vCPUs (AMD EPYC, Intel Xeon).", "r²SCAN relaxation in our DFT code, 128 runs (164 atoms): 141 to 1,591 s each on 16 vCPUs (AMD EPYC, Intel Xeon).", "HSE06 single point in our DFT code, 4 runs (164 atoms): 401 to 1,098 s each on 16 vCPUs (AMD EPYC, Intel Xeon)."]}